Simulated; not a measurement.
{"formula": "ZrSn(PO4)2", "space_group": "C2/m", "property": "Mössbauer parameters", "of": {"nucleus": "119Sn"}, "method": {"name": "r²SCAN", "program": "dft", "known_error": "In our tests its isomer shifts missed 27 measured ones by 0.12 mm/s on average, and its splittings were typically a quarter off, and too large for tin(II)."}, "notes": ["The parameters are for atoms at rest. Velocities are for the γ ray of 23.87 keV. The splitting has the sign of eQVzz, for the excited level's tabulated quadrupole moment Q of −132 mb (Stone, IAEA, INDC(NDS)-0833, 2021).", "The isomer shift is against CaSnO₃ or SnO₂, from the density at the nucleus by a straight line that is fitted to the measured shifts of 27 sites. How well it ranks similar crystals hasn't been tested.", "Spin–orbit coupling is left out, which can move the gradients at and beside Sn. In our tests it moved some heavy elements' by next to nothing, and Bi's in Bi₂Se₃ by over half.", "The remaining notes are on the crystal's structure and ground state.", "The gap in r²SCAN is typically 20 to 30% too narrow, by our tests."], "values": {"sites": {"Sn": {"isomer_shift_mm_per_s": 4.59, "quadrupole_splitting_mm_per_s": 0.84, "Vzz_1e21_V_per_m2": -9.78, "asymmetry": 0.5, "Vzz_axis": "at 15° to its shortest bond (to O)"}}}, "structure": {"cell": {"a": 8.357, "b": 5.371, "c": 7.499, "beta": 89.8}, "sites": [["Zr", "2a", 0, 0, 0], ["Sn", "2c", 0, 0, 0.5], ["P", "4i", 0.356, 0, 0.77], ["O", "4i", 0.2334, 0, 0.923], ["O", "4i", 0.2837, 0, 0.5866], ["O", "8j", 0.0373, 0.2647, 0.2038]], "relaxed_in": "r²SCAN", "starting_structure": "a calculated one from the Alexandria database"}, "ground_state": {"method": "r²SCAN", "program": "dft", "energy_above_hull_meV_per_atom": 59, "magnetic_order": "none"}, "notes_on_the_results": {"notes": ["By Löwdin's projections, Sn's valence shell holds 1.95 s and 0.91 p electrons, of which the p orbital along the axis of Vzz holds 0.36 electrons, and the two across it 0.27 each on average. These counts move charge from anions to cations, so they compare only between sites with like neighbours, and to about 0.03 electron. In our tests an imbalance of under 0.2 electron followed the gradient poorly. In a few test crystals an s electron was worth about +3.6 mm/s of shift, and a p electron −0.4."]}, "run_times": {"this_property": ["r²SCAN single point with electric field gradients (12 atoms, 240 k-points): 18 s on 4 vCPUs (AMD EPYC).", "r²SCAN single point (12 atoms, 240 k-points): 22 s on 4 vCPUs (AMD EPYC).", "Together these used 2.7 vCPU-minutes."]}}